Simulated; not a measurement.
{"fragment": "CH2CHNH", "formula": "C2H4N", "face": "NiAl(110)", "about": "Part of a network of reactions for the thermal atomic layer deposition of NiAl on itself. The slab was cut from the crystal at rev-vdW-DF2's lattice (a = 2.881 Å), and is 6.2 Å thick, with its lowest 50% of atoms held and Al and Ni outermost. In rev-vdW-DF2 it had the lowest surface energy of 8 endings of 5 low-index faces that aren't polar, each in its smallest cell, at chemical potentials midway between those of the film's equilibria with its two neighbouring solids. In rev-vdW-DF2's tests of this slab with Cl, CO and an adatom, a finer k-mesh than the energies' moved an energy of adsorption by up to 0.02 eV (1.2%), a wider cell (where the site was the same) by 0.01 eV (1.1%), and more held layers by 0.04 eV (2.9%), where the percentages are of those energies' mean size.", "method": "Plane-wave PAW DFT. rev-vdW-DF2 made the structures and vibrations, from starts that learned potentials proposed, and r²SCAN+rVV10, optB88-vdW and RPBE are single points on those structures. optB88-vdW is close kin to rev-vdW-DF2, so their agreement shows little, and RPBE has no dispersion, so it binds large fragments too weakly. A star marks what is adsorbed. Each fragment is alone in its cell on a clean face, where a film that grows is crowded and rough. Energies are electronic, with no zero-point energy unless they say so. The slab is Al32Ni32, with its lowest 32 atoms held, in a cell of 0.94 nm² by 22.5 Å, with a dipole correction. Its k-mesh is 2×2 shifted for structures and 3×3 for energies, which are extrapolated from a Gaussian smearing of 0.2 eV. Each energy had a search for lower electronic states. rev-vdW-DF2's also tested for a magnet, and the other methods have spin only where it found one. Free molecules and solids were relaxed in rev-vdW-DF2 too, in cells and meshes of their own, and each method has one cutoff for them and the slab. Atoms count as bonded within 1.22 times the sum of their covalent radii plus 0.1 Å, and hollows of different stacking aren't told apart. Wavenumbers are with the slab held still, so by the reduced mass the stretch of a bond to one of its atoms is too low, by up to about half where that atom is much the lighter.", "search": "The learned potential PET-MAD relaxed 112 starts, which were made by docking it at random sites. It then tried 64 changes to the lowest. Another learned potential relaxed 144 more starts. DFT relaxed 5 of the proposed structures.", "known_errors": ["Against 9 binding energies of H, O and small molecules on Ru, Rh and Ir, derived from measurements, the mean absolute error was 0.33 eV (29% of the mean size) in rev-vdW-DF2, 0.49 (43%) in r²SCAN+rVV10, 0.33 (29%) in optB88-vdW and 0.29 (25%) in RPBE. In rev-vdW-DF2, all of them were too strong. RPBE's error is mostly that of NH₃ and two alkanes, which it binds too weakly or not at all. In rev-vdW-DF2, 7 differences between them of over 0.2 eV (0.61 on average) were 25% off, and 100% had the right sign. So rev-vdW-DF2 missed our pass mark (0.2 eV and 25%, with differences under 50% off and 85% right in sign). Trends between faces are barely tested. No measured case had a halogen, a precursor or a large ligand, or was on Mo or a compound.", "A random 75 early fragments were searched again, about three times as hard and from another seed. In rev-vdW-DF2 that found a state over 0.1 eV lower (3% of a mean formation energy) in 6 of them, by at most 0.8 eV. The larger ones among them had had about 50 to 65 starts on PET-MAD, where later ones have 112."], "formation_energy_eV": {"reaction": "2 CH4(g) + NH3(g) → CH2CHNH* + 3.5 H2(g)", "rev-vdW-DF2": 2.07, "r²SCAN+rVV10": 2.18, "optB88-vdW": 2.07, "RPBE": 3.31, "range": "1.24 eV, 52% of their mean size (0.11 eV without RPBE)", "signs": "agree"}, "in_rev-vdW-DF2": {"bonded": "C to 1 Ni (×2); N to 1 Al and 1 Ni", "bonds_to_the_slab_Å": {"C1–Ni(s)": [2.03], "C4–Ni(s)": [2.06], "N6–Al(s)": [1.93], "N6–Ni(s)": [2.04]}, "own_bonds_Å": {"C1–H2": 1.1, "C1–H3": 1.09, "C1–C4": 1.42, "C4–H5": 1.1, "C4–N6": 1.44, "N6–H7": 1.03}, "bader_charge_e": -0.94, "bader_charges_e": {"C1": -0.17, "H2": 0.02, "H3": 0.04, "C4": 0.14, "H5": 0.02, "N6": -1.34, "H7": 0.36}, "work_function_eV": {"clean": 4.89, "with_it": 4.17}, "d_band_centre_of_the_bonded_atoms_when_clean_eV": -1.53, "largest_move_of_a_slab_atom_Å": 0.4, "wavenumbers_cm-1": "124 208 257 340 415 491 525 664 750 840 888 927 1089 1176 1222 1326 1420 2924 2977 3082 3334", "poses_and_their_eV_above_it_on_the_structures_mesh": [["C to 1 Ni (×2); N to 1 Al and 1 Ni", 0.0], ["C to 1 Al and 1 Ni; H to 1 Ni; N to 1 Al", 0.03], ["C to 1 Ni (×2); N to 2 Al", 0.12], ["C to 1 Al and 1 Ni; C to 1 Ni; N to 1 Al and 1 Ni", 0.13]], "structure_Å": "C1 0.00 0.00 2.00; H2 0.80 -0.71 2.24; H3 -0.94 -0.20 2.53; C4 0.37 1.35 1.72; H5 -0.20 2.15 2.22; N6 1.73 1.66 1.38; H7 2.28 1.97 2.19; Ni(s) -0.35 0.39 0.04; Al(s) 2.51 0.53 0.03; Ni(s) 1.70 3.05 -0.12"}, "run_times": ["a search for a fragment's poses with the learned potential PET-MAD (71 atoms): 281 s on 16 vCPUs (Intel Xeon).", "relaxations with a learned potential, and not DFT (71 atoms): 21 s on one shared H100.", "rev-vdW-DF2 relaxation of a slab, 6 runs (64 to 71 atoms): 23 to 125 s each on 16 vCPUs (AMD EPYC).", "rev-vdW-DF2 single point on a slab, with a search for lower electronic states, 4 runs (64 to 71 atoms): 11 to 398 s each on 16 vCPUs (AMD EPYC, Intel Xeon).", "r²SCAN+rVV10 single point on a slab, with a search for lower electronic states, 2 runs (64 to 71 atoms): 71 to 81 s each on 16 vCPUs (AMD EPYC).", "optB88-vdW single point on a slab, with a search for lower electronic states, 2 runs (64 to 71 atoms): 18 to 34 s each on 16 vCPUs (AMD EPYC).", "RPBE single point on a slab, with a search for lower electronic states, 2 runs (64 to 71 atoms): 17 to 23 s each on 16 vCPUs (AMD EPYC).", "rev-vdW-DF2 force constants of an adsorbate by finite differences in the DFT code, 2 runs (71 atoms): 159 to 429 s each on 16 vCPUs (AMD EPYC, Intel Xeon)."]}